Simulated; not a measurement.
{"formula": "C12H12CoS", "space_group": "C2", "property": "relaxed structure and formation energy", "method": {"name": "r²SCAN+rVV10", "program": "dft", "known_error": "On molecular and organic crystals with hydrogen in our tests, none with a Hubbard U, it put 14 formation energies 0.1 eV per atom below their measured enthalpies, and made volumes 5% too small, on average. Its competing phases and elements may have used any of our builds. Put on one zero, their energies agreed within 0.13 meV per atom in nine of ten, but about one magnetic run in fifty ended in another state."}, "notes": ["The hull is built from a list of measured and predicted phases of these elements, in the same method. Most of those were relaxed by a learned potential and then loosely by DFT, which in a few left the potential's cell as it was.", "In our tests the cohesive energies of 22 transition metals missed by 0.4 eV per atom on average, and a compound carries its elements' errors in proportion.", "The formation energy leaves out zero-point energy, which matters with so much hydrogen.", "The cohesive energy is relative to free atoms, and not to free molecules.", "An organic compound can lie far above the hull and still keep, since its bonds change only over high barriers.", "The groups are judged by their atoms' distances, and leave out bonds to metals.", "A label such as C1 counts that element's sites, in the structure's order.", "Our list of phases has no other structure of this formula, so none was compared."], "caution": "Some of these results are doubtful; see the notes after them.", "structure": {"cell": {"a": 16.282, "b": 5.898, "c": 11.694, "beta": 117.72}, "sites": [["Co", "4c", 0.0453, 0.0092, 0.4432], ["C", "4c", 0.041, 0.1405, 0.2792], ["C", "4c", 0.0524, 0.3199, 0.3673], ["C", "4c", 0.0643, 0.6595, 0.9221], ["C", "4c", 0.1175, 0.9872, 0.3385], ["C", "4c", 0.1344, 0.275, 0.4835], ["C", "4c", 0.1743, 0.0701, 0.4656], ["C", "4c", 0.1845, 0.9385, 0.7491], ["C", "4c", 0.1899, 0.1536, 0.802], ["C", "4c", 0.1503, 0.5829, 0.0383], ["C", "4c", 0.1559, 0.3711, 0.0943], ["C", "4c", 0.2625, 0.7984, 0.8013], ["C", "4c", 0.2714, 0.223, 0.9075], ["H", "4c", 0.0176, 0.1212, 0.8155], ["H", "4c", 0.0062, 0.4614, 0.3513], ["H", "4c", 0.0078, 0.5378, 0.8938], ["H", "4c", 0.0402, 0.8218, -0.0596], ["H", "4c", 0.1286, 0.8344, 0.2965], ["H", "4c", 0.0775, 0.6858, 0.8396], ["H", "4c", 0.1306, 0.2662, 0.76], ["H", "4c", 0.0959, 0.2595, 0.0553], ["H", "4c", 0.1609, 0.376, 0.5703], ["H", "4c", 0.2354, 0.9874, 0.5387], ["H", "4c", 0.2592, 0.6322, 0.7598], ["H", "4c", 0.2743, 0.3886, 0.9499], ["S", "4c", 0.083, 0.8204, 0.6196]], "relaxed_in": "r²SCAN+rVV10", "before_relaxation": {"source": "a measured one from the Crystallography Open Database", "space_group": "C2", "cell": {"a": 17.381, "b": 5.835, "c": 11.306, "beta": 112.24}, "sites": [["Co", "4c", 0.0412, 0, 0.4287], ["C", "4c", 0.0378, 0.1193, 0.2558], ["C", "4c", 0.0496, 0.3062, 0.3385], ["C", "4c", 0.1064, 0.6927, 0.9839], ["C", "4c", 0.1058, 0.9671, 0.3081], ["C", "4c", 0.1226, 0.2693, 0.4443], ["C", "4c", 0.1567, 0.0584, 0.4264], ["C", "4c", 0.1675, 0.9455, 0.7252], ["C", "4c", 0.171, 0.1608, 0.7785], ["C", "4c", 0.1848, 0.6058, 0.0878], ["C", "4c", 0.1879, 0.3951, 0.1438], ["C", "4c", 0.2395, 0.8139, 0.7637], ["C", "4c", 0.2439, 0.2371, 0.8723], ["H", "4c", 0.0096, 0.1, 0.8282], ["H", "4c", 0.0119, 0.4414, 0.3247], ["H", "4c", 0.0688, 0.5639, 0.9472], ["H", "4c", 0.0792, 0.8039, 0.0201], ["H", "4c", 0.1154, 0.8224, 0.2683], ["H", "4c", 0.1206, 0.7667, 0.9169], ["H", "4c", 0.1232, 0.2564, 0.7506], ["H", "4c", 0.1392, 0.3033, 0.1183], ["H", "4c", 0.1469, 0.374, 0.5193], ["H", "4c", 0.2098, 0.9894, 0.4864], ["H", "4c", 0.2388, 0.6677, 0.7262], ["H", "4c", 0.245, 0.383, 0.9101], ["S", "4c", 0.0763, 0.8184, 0.611]]}}, "values": {"formation_energy_eV_per_atom": -0.006, "energy_above_hull_meV_per_atom": 180, "cohesive_energy_eV_per_atom": 4.95, "band_gap_eV": 1.32, "gap_is_direct": false, "least_direct_gap_eV": 1.4, "density_g_per_cm3": 1.65, "volume_Å3_per_atom": 9.56, "magnetic_order": "none", "covalent_groups_of_non_metals_per_formula_unit": {"C5H5": 1, "C7H7S": 1}, "dimensions_of_bonding": 0, "is_polar": true, "nearest_neighbours_Å": {"C–H": 1.08, "C–C": 1.39, "C–S": 1.78, "Co–C": 2.02}, "neighbours": {"Co": "5 C (1 at 2.02, 2 at 2.04 and 2 at 2.06 Å), 2 S at 2.17 Å and 1 Co at 2.40 Å", "C1, C2, C4, C5 and C6": "1 H at 1.08 Å, 2 C at 1.42 to 1.43 Å (C–C–C 107 to 109°) and 1 Co at 2.02 to 2.06 Å", "C3": "3 H at 1.09 Å and 1 C at 1.50 Å", "C7": "2 C at 1.39 and 1.40 Å (119° apart) and 1 S at 1.78 Å", "C8, C10, C11 and C12": "1 H at 1.08 to 1.09 Å and 2 C at 1.39 to 1.40 Å (C–C–C 120 to 121°)", "C9": "3 C (1 at 1.39, 1 at 1.40 and 1 at 1.50 Å)", "H1, H2, H3, H4, H5, H6, H7, H8, H9, H10, H11 and H12": "1 C at 1.08 to 1.09 Å", "S": "1 C at 1.78 Å and 2 Co at 2.17 Å"}, "lowest_mixture_of_other_formulas": [{"formula": "CH4", "space_group": "I-43m", "share_of_atoms": 0.577, "formation_energy_eV_per_atom": -0.258, "structure_is_from": "the Materials Project"}, {"formula": "C", "share_of_atoms": 0.346}, {"formula": "CoS", "space_group": "F-43m", "share_of_atoms": 0.077, "formation_energy_eV_per_atom": -0.494, "structure_is_from": "our own calculations"}], "energy_above_that_mixture_meV_per_atom": 180}, "measured": ["The calculation began from the structure of COD 4100029 (Journal of the American Chemical Society, 2005, doi:10.1021/ja050160g)."], "notes_on_the_results": {"notes": ["DFT reaches this structure both by itself and after a learned potential has taken the relaxation's first steps. No distortion of lower symmetry was looked for, except any that an order of spins or orbitals brings, so the crystal may be unstable against one.", "The crystal's relaxation moved far from the starting structure.", "Its volume ends 6% smaller and its cell's a ends 6% shorter than in the measured structure from which it began. The calculation leaves out thermal and zero-point expansion.", "The strongest bonds, judged by their lengths, form separate Co₂C₂₄H₂₄S₂ groups, and the shortest contact between those is H–H at 2.21 Å. Between atoms other than H it is C–C at 3.35 Å.", "The formation energy is relative to ferromagnetic fcc Co (lower in r²SCAN+rVV10 than its usual form), graphite, H₂ molecules and orthorhombic S₈.", "No moments survive from a start with parallel spins.", "The band gap is indirect, from the zone-boundary point k = (0.5, 0.5, 0) to the zone-boundary point k = (0, 0, 0.5). The least direct gap lies at the zone-boundary point k = (0.5, 0.5, −0.5). Here k is in the reciprocal axes of the conventional cell.", "In our tests on crystals of molecules, so narrow a gap in r²SCAN+rVV10 was typically 40 to 50% narrower than HSE06's."]}, "run_times": {"relaxation_and_ground_state": ["The learned potential PET-OMat, first guess at the structure, which DFT may not use (52 atoms): 35 s on 4 vCPUs (AMD EPYC).", "r²SCAN+rVV10 single point, 4 runs (52 atoms, 20 k-points, spin-polarised): 16 to 30 s each on 16 vCPUs (Intel Xeon), summing to 1.7 min.", "r²SCAN+rVV10 relaxation, 6 runs (52 atoms): from 23 s (24 k-points, 2 steps) to 58 s (20 k-points, 14 steps) on 16 vCPUs (Intel Xeon), summing to 4.2 min.", "r²SCAN+rVV10 single point with band energies, 2 runs (52 atoms, 24 k-points): 24 s (bands at 55 k-points) and 37 s (bands at 62 k-points) on 16 vCPUs (Intel Xeon).", "Together these used 1.9 vCPU-hours."]}}